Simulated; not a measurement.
{"formula": "Ag5AuTe4", "space_group": "C2/m", "property": "Mössbauer parameters", "of": {"nucleus": "197Au"}, "method": {"name": "r²SCAN+rVV10", "program": "dft", "known_error": "Those of linear gold(I) were 11 to 38% too small, and those of square-planar gold(III) up to 1.9 mm/s off, most of all where the measured one is near zero."}, "notes": ["Spin–orbit coupling is left out, which can move the gradients at and beside Au and Te. In our tests it moved some heavy elements' by next to nothing, and Bi's in Bi₂Se₃ by over half."], "values": {"sites": {"Au": {"isomer_shift_mm_per_s": null, "quadrupole_splitting_mm_per_s": -2.45, "Vzz_1e21_V_per_m2": -22.9, "asymmetry": 0.25, "Vzz_axis": "towards a neighbouring Te"}}}, "structure": {"cell": {"a": 14.543, "b": 4.174, "c": 8.559, "beta": 94.91}, "sites": [["Ag", "2a", 0, 0, 0], ["Ag", "4i", 0.362, 0, 0.5704], ["Ag", "4i", 0.4571, 0, 0.2518], ["Au", "2c", 0, 0, 0.5], ["Te", "4i", 0.1655, 0, 0.6646], ["Te", "4i", 0.3803, 0, 0.9001]], "relaxed_in": "r²SCAN+rVV10", "starting_structure": "a calculated one from the Alexandria database"}, "ground_state": {"method": "r²SCAN+rVV10", "program": "dft", "energy_above_hull_meV_per_atom": 72, "magnetic_order": "none"}, "notes_on_the_results": {"notes": ["The parameters are for atoms at rest. Velocities are for the γ ray of 77.3 keV. The splitting has the sign of eQVzz, for the ground level's tabulated quadrupole moment Q of +547 mb (Stone, IAEA, INDC(NDS)-0833, 2021).", "At Au the isomer shift comes out as +1.49 mm/s.", "By Löwdin's projections in the DFT code, Au's d orbitals hold 9.76 electrons, and dxy + dx²−y² − (dxz + dyz)/2 − dz² is +0.13, with z along the axis of Vzz. These counts move charge from anions to cations, so they compare only between sites with like neighbours, and to about 0.03 electron. A positive imbalance makes Vzz more positive, but uneven p orbitals, which aren't counted, often outweigh it.", "The isomer shift is against a source in Pt, from the density at the nucleus by a straight line that is fitted to the measured shifts of 12 sites. It misses those by nearly a fifth of their range, so the shift isn't given as a value."]}, "run_times": {"this_property": ["r²SCAN+rVV10 single point with electric field gradients (10 atoms, 1,600 k-points): 38 s on 16 vCPUs (Intel Xeon).", "r²SCAN+rVV10 single point with electric field gradients on a coarser k-mesh as a check (10 atoms, 750 k-points): 38 s on 16 vCPUs (Intel Xeon).", "r²SCAN+rVV10 single point (10 atoms, 384 k-points): 32 s on 16 vCPUs (Intel Xeon).", "Together these used 29 vCPU-minutes."]}}